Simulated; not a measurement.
{"formula": "CaNiP2O7", "space_group": "P-1", "property": "effective masses", "method": {"name": "r²SCAN+U without spin–orbit coupling or phonons, as the bare bands' conductivity masses, averaged over each edge's carriers at 300 K", "program": "The DFT code and BoltzTraP2 26.3.1"}, "notes": ["A carrier's mass is the harmonic mean over directions.", "The distance to the next band is the least at one k-point, among the states within 0.1 eV of the edge.", "The moments are held in their order, which a real crystal may have lost at 300 K. Another order, even of nearly the same energy, can halve or double a heavy mass.", "Values are capped at 50 mₑ. A heavier mass is only rough, and the interpolation's noise can make it far too light.", "These masses can depend strongly on the U, and with the same U two codes differed by a quarter in one of our tests. Real carriers in such a crystal may hop as small polarons, which are left out.", "The remaining notes are on the crystal's structure and ground state.", "In our tests on oxides of divalent Mn or Ni, the gap in r²SCAN with a U was mostly too narrow, by up to 1.8 eV.", "r²SCAN+U can choose the wrong magnetic order, or give one to a crystal that really has none."], "caution": "Some of these results are doubtful; see the notes after them.", "values": {"electron_mass_mₑ": "over 50", "electron_masses_by_direction_mₑ": {"at 18° from c": "over 50", "at 33° from the normal to the ac plane": "over 50", "at 32° from a": "over 50"}, "electron_density_of_states_mass_mₑ": 21, "effective_density_of_conduction_states_at_300_K_per_cm3": 2.5e+21, "distance_to_the_next_conduction_band_of_its_spin_eV": 0.05, "hole_mass_mₑ": 16, "hole_masses_by_direction_mₑ": {"at 49° from the normal to the ab plane": 6.9, "at 27° from b": 30, "at 40° from c": "over 50"}, "hole_density_of_states_mass_mₑ": 11, "effective_density_of_valence_states_at_300_K_per_cm3": 9.7e+20, "distance_to_the_next_valence_band_of_its_spin_eV": 0.01}, "structure": {"cell": {"a": 6.498, "b": 6.474, "c": 6.453, "alpha": 80.73, "beta": 83.99, "gamma": 68.14}, "sites": [["Ca", "2i", 0.2562, 0.2799, 0.4102], ["Ni", "2i", 0.2179, 0.9071, 0.8596], ["P", "2i", 0.2396, 0.7896, 0.3663], ["P", "2i", 0.3409, 0.3603, 0.8889], ["O", "2i", 0.1259, 0.9612, 0.1814], ["O", "2i", 0.1092, 0.6504, 0.473], ["O", "2i", 0.1884, 0.596, 0.9135], ["O", "2i", 0.25, 0.2212, 0.783], ["O", "2i", 0.3156, 0.8988, 0.5229], ["O", "2i", 0.4522, 0.2296, 0.0914], ["O", "2i", 0.459, 0.6075, 0.2756]], "relaxed_in": "r²SCAN+U (U = 2.4 eV on Ni)", "starting_structure": "a calculated one from the Materials Project"}, "ground_state": {"method": "r²SCAN+U", "program": "dft", "energy_above_hull_meV_per_atom": 6, "magnetic_order": "antiferromagnetic"}, "notes_on_the_results": {"notes": ["Electrons: 100 mₑ at 18° from c, 310 at 33° from the normal to the ac plane and 980 at 32° from a, with a harmonic mean of 210. Their density-of-states mass, with all bands and valleys, is 21.5 mₑ. At the edge's own wavevector, the next band of its spin lies 0.08 eV higher. Among the states within 0.1 eV of the edge, that vertical distance falls to about 0.05 eV.", "Holes: 6.92 mₑ at 49° from the normal to the ab plane, 29.9 at 27° from b and 120 at 40° from c, with a harmonic mean of 16.1. Their density-of-states mass, with all bands and valleys, is 11.4 mₑ. At the edge's own wavevector, the next band of its spin lies 0.12 eV lower. Among the states within 0.1 eV of the edge, that vertical distance falls to about 0.01 eV.", "The magnetic cell is twice as large as the crystal's primitive cell. That folds the bands, so the next band can be the same one, brought from another wavevector.", "The remaining notes are on the crystal's structure and ground state.", "The crystal's relaxation moved far from the starting structure."], "on_the_method": {"known_error": "We have no test on magnets or on bands as narrow as its electrons' and holes', whose masses depend strongly on the functional and the U, and whose real carriers often hop as small polarons."}}, "run_times": {"this_property": ["r²SCAN+U single point with band energies, 7 runs (44 atoms, 90 k-points, spin-polarised): from 39 s (bands at 7 k-points) to 3.0 min (bands at 160 k-points) on 16 vCPUs (AMD EPYC), summing to 15 min.", "BoltzTraP2, band interpolation and Boltzmann transport (44 atoms, 20 bands, 293 irreducible k-points): 9 s on 4 vCPUs (AMD EPYC).", "Together these used 4.1 vCPU-hours."]}}